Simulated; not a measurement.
{"formula": "CuCoF7", "space_group": "Imma", "property": "a calculation that gave no result", "of": {"calculation": "magnetocrystalline anisotropy", "settings": {"functional": "r2SCAN", "self-consistent": false}}, "method": {"name": "magnetocrystalline anisotropy, for the crystal as relaxed in r²SCAN+U (U = 2.3 eV on Co)", "program": "dft"}, "notes": ["The remaining notes are on the crystal's structure and ground state.", "r²SCAN+U can choose the wrong magnetic order, or give one to a crystal that really has none."], "caution": "The crystal's structure or ground state is in some doubt; see the notes after the results.", "structure": {"cell": {"a": 7.092, "b": 10.502, "c": 6.212}, "sites": [["Cu", "4c", 0.25, 0.25, 0.25], ["Co", "4a", 0, 0, 0], ["F", "4e", 0, 0.25, 0.3501], ["F", "8h", 0, 0.0356, 0.7363], ["F", "16j", 0.1943, 0.1245, 0.0434]], "relaxed_in": "r²SCAN+U (U = 2.3 eV on Co)", "starting_structure": "a guess, made by putting other elements into another crystal's structure, and relaxing or resizing it with learned potentials"}, "ground_state": {"method": "r²SCAN+U", "program": "dft", "energy_above_hull_meV_per_atom": 21, "magnetic_order": "antiferromagnetic"}, "notes_on_the_results": {"notes": ["The anisotropy is not settled, since the spins' response to spin–orbit coupling comes out unstable. An unstable response may be the method's fault, or the calculated collinear order may be no minimum.", "The remaining notes are on the crystal's structure and ground state.", "In its magnetic order, a distortion strains the crystal by up to 0.7% and shifts atoms by up to 0.02 Å, which is averaged out in the structure that is given.", "The crystal has moments on Cu, which has no U, and in our tests on such compounds the gap in r²SCAN+U was typically a third of HSE06's."]}, "run_times": {"this_calculation": ["r²SCAN single point with force-theorem magnetic anisotropy, stopped by an error, 3 runs (18 atoms, 48 k-points, spin-polarised): 42 to 80 s each on 16 vCPUs (AMD EPYC), summing to 2.8 min."]}}